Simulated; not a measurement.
{"formula": "Cu2GaAlTe4", "space_group": "I-4", "property": "point defect", "of": {"defect": "Ga on Al's site"}, "method": {"name": "HSE06 supercell at one k-point, with the atoms held where r²SCAN+rVV10 left them after a search in PBEsol, and corrected for its size", "program": "VASP 6.6.1, with our DFT code for the band gap and the permittivities, and pydefect 0.10.1 for the correction", "known_error": "This sort of defect wasn't checked systematically, but donors' levels deeper than 0.1 eV were 0.3 eV from measured ones on average, and anion vacancies' 0.5 eV."}, "notes": ["Charges from +2 to −2 were calculated, in a supercell of 48 atoms whose images lie 11.2 Å apart. There, at one mean-value k-point, away from Γ, VASP relaxed twelve defect structures with PBEsol, and then, with r²SCAN+rVV10, the best at each charge that the defect held. A relaxation stops, often at its first step in the second functional, once it is predicted to gain under 4 meV more in the first or 8 meV in the second, and that gain is counted. One that runs out of steps may have up to 50 meV left. The size correction (after Kumagai and Oba) uses a static permittivity of 11.4 to 12.0 by axis.", "An electron that might trap itself beside it wasn't sought. Only the nearest neighbours are listed, so longer bonds may be left out.", "The remaining notes are on the crystal's structure and ground state.", "r²SCAN+rVV10 puts Cu's and Ag's filled d levels too high, so such a compound's gap is typically 0.6 to 1.1 eV too narrow, and can close.", "With spin–orbit coupling a gap in r²SCAN+rVV10 is usually too narrow, so it needn't be nearer the real one than the gap without."], "structure": {"cell": {"a": 6.009, "c": 11.95}, "sites": [["Cu", "2a", 0, 0, 0], ["Cu", "2c", 0, 0.5, 0.25], ["Ga", "2b", 0, 0, 0.5], ["Al", "2d", 0, 0.5, 0.75], ["Te", "8g", 0.2395, 0.2497, 0.1253]], "relaxed_in": "r²SCAN+rVV10", "starting_structure": "a calculated one from the Open Quantum Materials Database"}, "values": {"host_band_gap_eV": 1.59, "stable_charges": [0], "transition_levels": []}, "ground_state": {"method": "r²SCAN+rVV10", "program": "our DFT code", "energy_above_hull_meV_per_atom": 1, "magnetic_order": "none"}, "notes_on_the_results": {"notes": ["VASP then ran HSE06 on one of the defect's structures and on the perfect cell, with the atoms held. Those are the states that were stable in r²SCAN or might become so, and the hybrid hasn't tested any other charge. The valence-band top is the perfect cell's highest level, moved by r²SCAN's step from its k-point to the true top, and the gap of 1.6 eV is HSE06's by our DFT code. These values leave out spin–orbit coupling, which narrows the ground state's gap by 0.16 eV.", "The defect is neutral at every Fermi level, with no level found in the gap. No positive state was found to be stable in the gap. No negative state was found to be stable in the gap.", "Counting from the valence-band top, the study from r²SCAN+rVV10's energies, in the same gap, has no level in the gap.", "At a charge of 0, it has 4 Te at 2.64 Å, where Al had 4 Te at 2.63 Å."]}, "run_times": {"this_property": ["Our DFT code, r²SCAN single point, 2 runs (8 atoms): 13 s (4×4×4 k-mesh) and 22 s (200 k-points) on 4 vCPUs.", "Our DFT code, r²SCAN single point with band energies, 3 runs (8 atoms): from 12 s (5×5×5 k-mesh, bands at 4 k-points) to 27 s (4×4×4 k-mesh, bands at 62 k-points) on 4 vCPUs (AMD EPYC), summing to 55 s.", "Our DFT code, HSE06 single point with band energies (8 atoms, 75 k-points, bands at 4 k-points): 96 s on 16 vCPUs (AMD EPYC).", "Our DFT code, r²SCAN DFPT Γ-point phonons, permittivity and Born charges with their ground state (8 atoms, 5×5×5 k-mesh, 8×8×8 k-mesh for the density and further k-points of its own for the field's response): 89 s on 16 vCPUs (AMD EPYC).", "pydefect, finite-size charge corrections, 12 runs: 2 to 3 s each on 4 vCPUs (Intel Xeon), summing to 25 s.", "Its runs, timed or not, include those on the perfect crystal, and the semilocal search for the defect's structures."]}}